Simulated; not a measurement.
{"formula": "Co3Mn3Ti2O16", "space_group": "Cm", "property": "Bader charges", "method": {"name": "r²SCAN+U (U = 2.3 eV on Co, 1.7 eV on Mn and 1.4 eV on Ti), with Bader's analysis of the density", "program": "our DFT code", "known_error": "In our tests on over 100 crystals, our DFT code's and VASP's mean charges of an element differed by 0.01 e in the median, and by about 0.3 e at most, in perchlorates, where our DFT code's match a calculation with all the electrons."}, "notes": ["Sites are numbered by element in the order of the structure's list, and are given only where an element's atoms differ by 0.05 e or more.", "A Bader charge is not an oxidation state: in a salt it's usually smaller, and in an alloy it also counts how the atoms share the space.", "Our own script averages the atoms' charges, and gives any maximum of the density on a bond between two like atoms of a non-metal or metalloid to those atoms.", "The remaining notes are on the crystal's structure and ground state.", "In our tests on oxides, the gap in r²SCAN with a U missed measured ones by 0.5 eV on average, and was about as often too wide as too narrow.", "r²SCAN+U can choose the wrong magnetic order, or give one to a crystal that really has none."], "structure": {"cell": {"a": 9.737, "b": 5.632, "c": 8.908, "beta": 90.79}, "sites": [["Co", "2a", 0, 0, 0], ["Co", "4b", 0.0842, 0.2517, 0.499], ["Mn", "2a", 0.3361, 0, 0.4967], ["Mn", "4b", 0.2511, 0.2524, 0.9963], ["Ti", "2a", 0.5013, 0, 0.2182], ["Ti", "2a", 0.8363, 0, 0.7162], ["O", "2a", 0.0059, 0, 0.6052], ["O", "2a", 0.1674, 0, 0.3921], ["O", "2a", 0.1669, 0, 0.892], ["O", "2a", 0.3343, 0, 0.111], ["O", "2a", 0.5015, 0, 0.6077], ["O", "2a", 0.6493, 0, 0.3834], ["O", "2a", 0.686, 0, 0.8735], ["O", "2a", 0.8338, 0, 0.1075], ["O", "4b", 0.085, 0.2448, 0.1083], ["O", "4b", 0.2496, 0.2476, 0.609], ["O", "4b", 0.4103, 0.2798, 0.8782], ["O", "4b", 0.4293, 0.2237, 0.3771]], "relaxed_in": "r²SCAN+U (U = 2.3 eV on Co, 1.7 eV on Mn and 1.4 eV on Ti)", "starting_structure": "a calculated one from the Materials Project"}, "values": {"mean_charges_e": {"Co": 1.68, "Mn": 2.0, "Ti": 2.4, "O": -0.99}, "charges_of_unlike_sites_e": {"O1": -1.01, "O2": -0.91, "O3": -0.96, "O4": -1.11, "O5": -0.91, "O6": -0.91, "O7": -1.01, "O8": -0.96, "O9": -1.05, "O10": -1.06, "O11": -0.96, "O12": -0.96}, "mean_basin_volumes_Å3": {"Co": 6.7, "Mn": 6.6, "Ti": 7.0, "O": 11.9}}, "ground_state": {"method": "r²SCAN+U", "program": "our DFT code", "energy_above_hull_meV_per_atom": 117, "magnetic_order": "antiferromagnetic"}, "run_times": {"this_property": ["Our DFT code, r²SCAN+U single point with Bader charges (48 atoms, 90 k-points, spin-polarised): 6.2 min on 16 vCPUs (AMD EPYC)."]}}